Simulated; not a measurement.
{"formula": "La5Mo2O12", "space_group": "P1", "property": "surface energy and band edges", "of": {"face": "(0 0 1)", "terminations": ["La, with 2 O at 0.46 Å and La at 1.03 Å beneath it as cut", "O, with LaO at 0.11 Å beneath it as cut"]}, "method": {"name": "r²SCAN+U (U = 2.7 eV on Mo) on a slab", "program": "dft"}, "notes": ["Those differ slightly, which adds to the error of any difference between the runs, and can by itself fail a check.", "The cut breaks 15.2 La–O (2.42 to 2.62 Å) bonds per nm², for the two new faces together.", "The slab's two sides differ, so its energy and stress are their means, and any pair of numbers is in the order of the terminations.", "With a U, the d or f electrons at a face may have several states, and no other was sought.", "The slab is bare and stoichiometric. A learned potential (PET-OMat) chose its cut.", "The remaining notes are on the crystal's structure and ground state.", "The gap in r²SCAN+U may be too narrow, but a U on Mo or W can also open a gap in a crystal that is really a metal.", "r²SCAN+U can choose the wrong magnetic order, or give one to a crystal that really has none.", "With a U, an order of the d orbitals can distort a crystal far more than it really does."], "caution": "Some of these results are doubtful; see the notes after them.", "structure": {"cell": {"a": 6.127, "b": 7.141, "c": 7.823, "alpha": 105.71, "beta": 90.06, "gamma": 115.33}, "sites": [["La", "1a", 0, 0, 0], ["La", "1a", 0.0043, 0.9998, 0.5273], ["La", "1a", 0.3819, 0.7656, 0.7167], ["La", "1a", 0.388, 0.7633, 0.1893], ["La", "1a", 0.6922, 0.3826, 0.8552], ["Mo", "1a", 0.4666, 0.3814, 0.359], ["Mo", "1a", 0.9382, 0.3821, 0.3531], ["O", "1a", 0.1005, 0.6964, 0.9384], ["O", "1a", 0.1214, 0.7045, 0.4385], ["O", "1a", 0.2001, 0.3802, 0.525], ["O", "1a", 0.2096, 0.3842, 0.1835], ["O", "1a", 0.2857, 0.0764, 0.2803], ["O", "1a", 0.2895, 0.0734, 0.7811], ["O", "1a", 0.5914, 0.6868, 0.4321], ["O", "1a", 0.5987, 0.6924, 0.9354], ["O", "1a", 0.6912, 0.3846, 0.541], ["O", "1a", 0.6982, 0.3781, 0.1764], ["O", "1a", 0.7858, 0.0676, 0.7757], ["O", "1a", 0.7995, 0.0592, 0.2827]], "relaxed_in": "r²SCAN+U (U = 2.7 eV on Mo)", "starting_structure": "a calculated one from the Alexandria database", "slab": {"atoms": 114, "thickness_A": 22.4, "surface_cell": {"a": 7.14, "b": 11.24, "gamma": 99.7}}}, "values": {"mean_surface_energy_J_per_m2": null, "ionisation_energy_eV": null, "electron_affinity_eV": null}, "ground_state": {"method": "r²SCAN+U", "program": "dft", "energy_above_hull_meV_per_atom": 0, "magnetic_order": "antiferromagnetic"}, "notes_on_the_results": {"notes": ["As cut, the slab has an electric field inside, from a polar cut or from charge that passes between its sides, and it wasn't relaxed. Another termination of this face needn't have one. Such a field tilts a slab's levels, and makes its energy depend on its thickness. So its figures are unreliable, and none is given as a value.", "The remaining notes are on the crystal's structure and ground state.", "The crystal's structure is within 0.1 Å of space group C2.", "The crystal's relaxation began in space group C2/m with 19 atoms in the primitive cell, and didn't keep that symmetry.", "A U works against bonds between atoms of Mo or W, and favours moments in their place. In this crystal, atoms of Mo or W have moments, and their polyhedra share edges or faces. Not all such neighbours really bond. But if these do, their moments, their couplings and the gap may be false, and a form with shorter bonds may be more stable. An oxide may also seem much more stable than it is: of 36 with such moments, the U lowered the energy above the hull in 28, and by over 100 meV per atom in 11."], "on_the_method": {"known_error": "None applies, since it gives no value."}}, "run_times": {"this_property": ["The learned potential PET-OMat, first guess at the structure, which DFT may not use (38 atoms): 12 s on 4 vCPUs (AMD EPYC).", "The learned potential PET-OMat, screening and relaxations of candidate slabs, 7 runs: from 9 s (at most 96 atoms) to 11 min (at most 200 atoms, 9 faces) on 16 vCPUs (AMD EPYC), summing to 27 min.", "r²SCAN+U single point, with its SCF unconverged, 2 runs (6 k-points, spin-polarised, cell with vacuum): 32 min (114 atoms) and 68 min (152 atoms) on 32 vCPUs (AMD EPYC).", "r²SCAN+U single point, 5 runs (6 k-points, spin-polarised, cell with vacuum): from 26 min (114 atoms) to 2.1 h (152 atoms) on 32 vCPUs, summing to 5.0 h.", "r²SCAN+U single point (76 atoms, 9 k-points, spin-polarised, cell with vacuum): 15 min on 16 vCPUs (AMD EPYC).", "r²SCAN+U single point, 17 runs (spin-polarised): from 29 s (38 atoms, 24 k-points) to 5.4 min (38 atoms, 336 k-points) on 16 vCPUs (AMD EPYC), summing to 38 min.", "r²SCAN+U single point, 6 runs (spin-polarised): from 3.6 min (38 atoms, 448 k-points) to 91 min (190 atoms, 32 k-points, cell with vacuum) on 32 vCPUs, summing to 4.1 h.", "r²SCAN+U relaxation in a fixed cell, 5 runs (spin-polarised): from 1.7 min (38 atoms, 24 k-points, 8 steps) to 10 min (114 atoms, 6 k-points, cell with vacuum, 10 steps) on 16 vCPUs (AMD EPYC), summing to 34 min.", "r²SCAN+U single point with band energies, 3 runs (spin-polarised): from 22 s (38 atoms, 18 k-points, bands at 1 k-point) to 8.7 min (114 atoms, 6 k-points, bands at 17 k-points, cell with vacuum) on 16 vCPUs (AMD EPYC), summing to 17 min.", "HSE06 single point with band energies (38 atoms, 18 k-points, bands at 3 k-points, spin-polarised): 2.3 min on 32 vCPUs (AMD EPYC).", "PBEsol+U single point, 2 runs (38 atoms, 4 k-points, spin-polarised): 17 s each on 4 vCPUs (AMD EPYC).", "PBEsol+U search for the lowest filling of the orbitals (38 atoms, 4 k-points, spin-polarised, light settings): 2.9 min on 4 vCPUs (AMD EPYC).", "HSE06 single point with band energies (38 atoms, 18 k-points, bands at 3 k-points, spin-polarised): 15 min on 32 vCPUs (AMD EPYC).", "HSE06 single point, 2 runs (76 atoms, 2 k-points, spin-polarised, cell with vacuum): 45 min each on 32 vCPUs.", "r²SCAN+U single point, out of memory, 2 runs (152 atoms, spin-polarised, cell with vacuum): 29 s (6 k-points) and 99 s (28 k-points) on 32 vCPUs.", "Together these used 436 vCPU-hours.", "These runs were for 8 cuts of its faces together."]}}